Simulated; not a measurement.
{"formula": "Ir2GeSi", "space_group": "Pmn2_1", "property": "Mössbauer parameters", "of": {"nucleus": "193Ir"}, "method": {"name": "r²SCAN", "program": "dft", "known_error": "These runs use's own PAW data, which differ from the ground state's."}, "notes": ["Spin–orbit coupling is left out, which can move the gradients at and beside Ir. In our tests it moved some heavy elements' by next to nothing, and Bi's in Bi₂Se₃ by over half."], "structure": {"cell": {"a": 3.446, "b": 5.562, "c": 6.223}, "sites": [["Ir", "2a", 0, 0.242, 0], ["Ir", "2a", 0, 0.7562, 0.0875], ["Ge", "2a", 0, 0.563, 0.7224], ["Si", "2a", 0, 0.0636, 0.3681]], "relaxed_in": "r²SCAN", "starting_structure": "a calculated one from the Open Quantum Materials Database"}, "values": {"sites": {"Ir1": {"isomer_shift_mm_per_s": -0.52, "quadrupole_splitting_mm_per_s": 3.71, "Vzz_1e21_V_per_m2": 23.5, "asymmetry": 0.37, "Vzz_axis": "along a"}, "Ir2": {"isomer_shift_mm_per_s": -0.46, "quadrupole_splitting_mm_per_s": 3.36, "Vzz_1e21_V_per_m2": 21.6, "asymmetry": 0.24, "Vzz_axis": "along a"}}, "mean_isomer_shift_mm_per_s": -0.49}, "ground_state": {"method": "r²SCAN", "program": "dft", "energy_above_hull_meV_per_atom": 34, "magnetic_order": "none"}, "notes_on_the_results": {"notes": ["The parameters are for atoms at rest. Velocities are for the γ ray of 73 keV. The splitting has the sign of eQVzz, for the ground level's tabulated quadrupole moment Q of +751 mb (Stone, IAEA, INDC(NDS)-0833, 2021). A site's number counts its element's sites in the structure's order.", "By Löwdin's projections in the DFT code, Ir1's d orbitals hold 8.11 electrons, and dxy + dx²−y² − (dxz + dyz)/2 − dz² is −0.08, with z along the axis of Vzz; Ir2's d orbitals hold 8.12 electrons, and dxy + dx²−y² − (dxz + dyz)/2 − dz² is −0.08, with z along the axis of Vzz. These counts move charge from anions to cations, so they compare only between sites with like neighbours, and to about 0.03 electron. A positive imbalance makes Vzz more positive, but uneven p orbitals, which aren't counted, often outweigh it.", "The isomer shift is against Ir metal, from the density at the nucleus by a straight line that is fitted to the measured shifts of 7 sites. So few sites make the known error itself unsure, and five of them are complex ions, which we calculated in salts of our own choice.", "The remaining notes are on the crystal's structure and ground state.", "The crystal lies 34 meV per atom above another structure of this formula, one from Alexandria in space group P2_1/c."]}, "run_times": {"this_property": ["r²SCAN single point with electric field gradients (8 atoms, 3,300 k-points): 2.3 min on 4 vCPUs (Intel Xeon).", "r²SCAN single point with electric field gradients on a coarser k-mesh as a check (8 atoms, 1,456 k-points): 38 s on 4 vCPUs (Intel Xeon).", "r²SCAN single point (8 atoms, 672 k-points): 36 s on 4 vCPUs (AMD EPYC).", "Together these used 14 vCPU-minutes."]}}